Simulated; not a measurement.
{"formula": "Ba2GaSnAs", "space_group": "P2_1/m", "property": "electronic permittivity and Born charges", "method": {"name": "HSE06 perturbation theory, with the ions held, on the structure from r²SCAN+rVV10", "program": "dft", "known_error": "In our tests of HSE06 on 19 crystals without moments, the electronic permittivity was typically 2% from the measured one, and at worst 35% too low."}, "notes": ["HSE06, or a U, can also open a gap in a crystal that is really a metal, and an insulator's response then doesn't apply to it.", "The structure's stability wasn't tested in HSE06.", "The remaining notes are on the crystal's structure and ground state.", "The ground state's two gaps alone don't show whether spin–orbit coupling has inverted the bands."], "caution": "Some of these results are doubtful; see the notes after them.", "values": {"electronic_permittivity": null, "refractive_index": null, "principal_refractive_indices": null, "birefringence": null, "reflectance_below_the_gap": null, "electronic_polarisability_Å3_per_formula_unit": null, "electronic_permittivity_tensor": null, "born_charges_e": null}, "structure": {"cell": {"a": 7.931, "b": 4.608, "c": 10.139, "beta": 107.24}, "sites": [["Ba", "2e", 0.1972, 0.25, 0.4019], ["Ba", "2e", 0.238, 0.25, 0.9672], ["Ga", "2e", 0.516, 0.25, 0.7381], ["Sn", "2e", 0.6724, 0.25, 0.3004], ["As", "2e", 0.8292, 0.25, 0.8263]], "relaxed_in": "r²SCAN+rVV10", "starting_structure": "a calculated one from the Alexandria database"}, "ground_state": {"method": "r²SCAN+rVV10", "program": "dft", "energy_above_hull_meV_per_atom": 38, "magnetic_order": "none"}, "notes_on_the_results": {"notes": ["The numbers that follow are only as calculated, and are too unsure to count as results. The response to a field didn't converge with the k-points of our usual mesh, and no finer one was run.", "Electronic permittivity ε∞, with the ions held: 17.90 along b, and from 9.22 to 10.72 in the plane of a and c, with a mean of 12.61. Well below the gap and above the vibrations, the mean gives a refractive index of 3.551, and the birefringence is 1.193.", "Born charges in e, as means over directions: Ba1 +2.34 (principal values +2.18, +2.24 and +2.59), Ba2 +2.68 (principal values +2.21, +2.71 and +3.13), Ga +1.84 (principal values −0.07, +1.55 and +4.05), Sn −3.34 (principal values −5.42, −2.59 and −2.01), As −3.52 (principal values −4.65, −3.08 and −2.84).", "The crystal has no gap in r²SCAN+rVV10, and a separate run found one of 0.22 eV in HSE06. Band gap in HSE06, with spin–orbit coupling: 0.20 eV, against 0.22 eV without it. With it the least direct gap is 0.54 eV.", "Where the gap without exact exchange is narrow or closed, as it is here, HSE06's electronic permittivity can be far off.", "The remaining notes are on the crystal's structure and ground state.", "The ground state's bands, in r²SCAN+rVV10, touch or overlap only slightly, and that functional can close a real gap."]}, "run_times": {"this_property": ["HSE06 single point (10 atoms, 24 k-points): 28 s on 16 vCPUs (Intel Xeon).", "HSE06 DFPT permittivity and Born charges with their ground state (10 atoms, 24 k-points): 15 min on 32 vCPUs (Intel Xeon).", "Together these used 8.2 vCPU-hours."]}}